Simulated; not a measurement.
{"formula": "CaScAg4", "space_group": "Cmmm", "property": "optical response and colour of a metal", "method": {"name": "r²SCAN", "program": "dft", "known_error": "In our tests on 21 metals, its reflectance near 633 nm missed the measured one by 4 percentage points in the median, but by 19 to 28 in copper, TiN and AuAl₂, and in an earlier test by 38 in VN."}, "notes": ["The spectrum is that of independent particles, without local fields or spin–orbit coupling. The free electrons' damping isn't calculated, but taken as 0.1 eV. The transitions between bands are smeared by 0.1 eV, and their lifetimes, which would smooth peaks and dips, are left out.", "A reflectance is a flat surface's at normal incidence, and the colour is that of its mirror reflection in daylight. They and ε are means over polarisations. The film is free-standing and has that mean ε, and the sunlight is AM1.5G. The sphere is far smaller than the wavelength, and a value for a range is a mean over photon energy.", "r²SCAN puts the filled d bands of Ag too high, so any transitions from them begin too low, in a true metal by some tenths of an eV.", "The lowest plasmon is taken as the first energy at which ε₁ rises through zero with an ε₂ under 2, or under 5 if that zero is sharp. The strongest peak of energy loss can lie far higher."], "values": {"unscreened_plasma_energy_of_free_electrons_eV": 4.53, "least_unscreened_plasma_energy_over_polarisations_eV": 4.33, "polarisation_of_plasmon_and_onset": "along b", "lowest_plasmon_eV": 7.7, "interband_onset_eV": null, "reflectance_percent": {"450 nm": 44, "550 nm": 52, "633 nm": 53, "650 nm": 52}, "permittivity_at_633_nm": {"ε1": -2.2, "ε2": 16}, "interband_ε2": {"0.5 eV": 28, "0.75 eV": 18, "1 eV": 18, "1.25 eV": 20, "1.5 eV": 18, "2 eV": 16, "3 eV": 7.3, "5 eV": 4.8}, "plasmonic_quality_−ε1/ε2_at_633_nm": 0.14, "colour_CIELAB": {"L*": 77, "a*": 0, "b*": 9, "C*": 9}, "sunlight_absorbed_by_an_opaque_piece_percent": 45, "daylight_through_a_10_nm_film_percent": 34, "width_of_hyperbolic_range_eV": 0.0, "absorption_of_a_small_sphere_in_water_um2_per_um3": {"400 to 700 nm": 25, "700 to 1350 nm": 7.7}, "mean_interband_ε2_from_800_to_2500_nm": 19}, "structure": {"cell": {"a": 5.136, "b": 9.127, "c": 5.126}, "sites": [["Ca", "2a", 0, 0, 0], ["Sc", "2c", 0.5, 0, 0.5], ["Ag", "4i", 0, 0.334, 0], ["Ag", "4j", 0, 0.1745, 0.5]], "relaxed_in": "r²SCAN", "starting_structure": "a calculated one from the Alexandria database"}, "ground_state": {"method": "r²SCAN", "program": "dft", "energy_above_hull_meV_per_atom": 69, "magnetic_order": "none"}, "notes_on_the_results": {"notes": ["The free electrons' plasma energy is 4.53 eV (4.4 along a, 4.9 along b and 4.3 along c). The plasmon is given for light polarised along b, where the crystal conducts best. That polarisation's ε₁ first rises through zero at 2.63 eV, but with an ε₂ of 8.2 that is too damped to count as a plasmon. The lowest zero that is sharp, or has little loss, is the plasmon at 7.70 eV. By axis, the lowest plasmons are: none under 8 eV (a zero at 1.03 eV is too damped) along a, 7.70 eV (a zero at 2.63 eV is too damped) along b and none under 8 eV (a zero at 3.09 eV is too damped) along c.", "Up to 8 eV, the mean ε₂ of the transitions between bands has local peaks of 10 at 3.5 eV and 5.4 at 6.0 eV. For light polarised along b, the ε₂ of the transitions between bands is already over 1 at 0.3 eV, the lowest energy that is looked at, so no onset is given. A clear window, in which it stays under 1 just above the plasmon, is looked for only where the plasmon lies under 5 eV.", "At 633 nm, depending on the polarisation, it reflects 57% along a, 50% along b and 52% along c, a contrast of 7 points.", "Between 0.5 and 5 eV, a small sphere of it in water absorbs with its most prominent peak at 2.92 eV, where its cross-section for each volume is 36 μm² per μm³ and ε is −0.97 + 6.8i for the polarisation that absorbs most. By 5 eV that cross-section has risen further, to 94. The sphere's plasmon needs ε₁ near −3.5 and a small ε₂.", "From 2.63 eV to 3.09 eV, ε₁ is negative for one polarisation and positive for another, and that is the widest of several such stretches. But to count as hyperbolic it has to be larger in size than ε₂ in both, and no such range is 0.05 eV wide. Within that stretch it comes nearest at 2.93 eV, where ε is −0.89 + 6.8i along a, 1.4 + 8.1i along b and −1.3 + 7.6i along c."]}, "run_times": {"this_property": ["r²SCAN single point with independent-particle optics (6 atoms, 560 k-points, 280-point k-mesh for the optics, 96 bands, k·p interpolation between the k-points): 51 s on 4 vCPUs (AMD EPYC)."]}}